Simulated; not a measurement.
{"formula": "UFe2B6", "space_group": "Immm", "property": "relaxed structure and formation energy", "method": {"name": "r²SCAN", "program": "dft", "known_error": "On compounds of Pa to Cm in our tests, with or without rVV10, it missed over 50 measured formation enthalpies by 0.07 to 0.08 eV per atom and 147 volumes by 2.2% on average."}, "notes": ["A learned potential took the relaxation's first steps, and DFT finished it. No distortion of lower symmetry was looked for, except any that an order of spins or orbitals brings, so the crystal may be unstable against one.", "The values with spin–orbit coupling rest on a further run, with no atom moved and the spins started along c. All the others leave it out. With Pa to Cm we haven't tested the coupling's effect on the formation energy, which can differ much between functionals.", "The hull is built from a list of measured and predicted phases of these elements, in the same method. Most of those were relaxed by a learned potential and then loosely by DFT, which in a few left the potential's cell as it was.", "In our tests the cohesive energies of 22 transition metals missed by 0.4 eV per atom on average, and a compound carries its elements' errors in proportion.", "In our tests the cohesive energies of Th to Cm missed by up to 1 eV per atom.", "The states at the Fermi level are averaged over about 0.1 eV.", "A label such as B1 counts that element's sites, in the structure's order.", "Our list of phases has no other structure of this formula, so none was compared.", "r²SCAN puts the magnetic metals Cr, Fe and Co too low in energy beside many of their compounds, so one that has been made can seem unstable, most of all where that element is among its competing phases. In our tests, the formation energies of CoSb, Co₂P, Zr₂Co, HfCo₂, FeGe, FeSi and Cr₃Si lay about 0.1 to 0.2 eV per atom above measured ones, but those of Pt's alloys with Cr or Fe (CrPt₃, FePt, FePt₃ and Fe₃Pt) lay about as far below.", "A partly filled 5f shell has several states in r²SCAN, and a calculation can end in one that is up to 0.1 eV per atom above the lowest, with another gap and another ranking of the magnetic orders. In our tests, r²SCAN's volumes for metals with moments on uranium ran from 4% too small to 7% too large.", "The moments on uranium are the spins alone, without the orbital moment, which opposes the spin and is usually as large or larger. The real moments on uranium, and their order, may be quite different, and in many such metals they vanish.", "Uranium has no stable isotope, so this crystal is radioactive.", "DFT can miss strong correlation in the 5f bands of uranium, so the real states at the Fermi level may be quite different.", "r²SCAN can give a metal moments that are too large, or that the real one lacks, and can choose the wrong order."], "caution": "Some of these results are doubtful; see the notes after them.", "values": {"formation_energy_eV_per_atom": -0.448, "energy_above_hull_meV_per_atom": 0, "cohesive_energy_eV_per_atom": 6.22, "band_gap_eV": 0.0, "states_at_fermi_level_per_eV_per_atom": 0.53, "unenhanced_sommerfeld_coefficient_mJ_per_K2_per_mol_of_atoms": 1.24, "density_g_per_cm3": 8.65, "volume_Å3_per_atom": 8.84, "magnetic_order": "antiferromagnetic", "kind_of_order_is_decided_in_this_method": false, "net_moment_μB_per_formula_unit": 0.0, "formation_energy_with_spin_orbit_eV_per_atom": -0.448, "band_gap_with_spin_orbit_eV": 0.0, "states_at_fermi_level_with_spin_orbit_per_eV_per_atom": 0.54, "dimensions_of_bonding": 3, "is_polar": false, "nearest_neighbours_Å": {"B–B": 1.72, "Fe–B": 2.05, "U–B": 2.71}, "neighbours": {"U": "16 B (4 at 2.71, 8 at 2.75 and 4 at 2.95 Å), 2 U at 3.07 Å and 4 Fe at 3.24 Å", "Fe": "10 B (2 at 2.05, 4 at 2.18 and 4 at 2.19 Å), 1 Fe at 2.56 Å and 2 U at 3.24 Å [2 more Fe at 3.07 Å]", "B1": "3 B (2 at 1.72 and 1 at 1.81 Å), 4 Fe at 2.19 Å and 2 U at 2.71 Å", "B2": "3 B (1 at 1.72 and 2 at 1.79 Å), 3 Fe (1 at 2.05 and 2 at 2.18 Å) and 3 U (2 at 2.75 and 1 at 2.95 Å)"}, "lowest_mixture_of_other_formulas": [{"formula": "UB4", "space_group": "P4/mbm", "share_of_atoms": 0.556, "formation_energy_eV_per_atom": -0.564, "structure_is_from": "the Materials Project"}, {"formula": "FeB", "space_group": "Cmcm", "share_of_atoms": 0.444, "formation_energy_eV_per_atom": -0.265, "structure_is_from": "the Materials Project"}], "energy_above_that_mixture_meV_per_atom": -17}, "structure": {"cell": {"a": 3.07, "b": 6.266, "c": 8.272}, "sites": [["U", "2a", 0, 0, 0], ["Fe", "4j", 0.5, 0, 0.3453], ["B", "4h", 0, 0.1442, 0.5], ["B", "8l", 0, 0.2413, 0.3057]], "relaxed_in": "r²SCAN", "before_relaxation": {"source": "a calculated one from the Materials Project", "space_group": "Immm", "cell": {"a": 3.125, "b": 6.126, "c": 8.173}, "sites": [["U", "2a", 0, 0, 0], ["Fe", "4j", 0.5, 0, 0.3462], ["B", "4h", 0, 0.1443, 0.5], ["B", "8l", 0, 0.2377, 0.3034]]}}, "notes_on_the_results": {"notes": ["The formation energy is relative to α-U, ferromagnetic bcc Fe and α-rhombohedral B.", "The relaxed crystal is itself among the listed phases, one from the Materials Project, and the Materials Project or the COD lists a sample in its space group.", "The magnetic order is undecided, since the lowest states are too close to rank with confidence."]}, "run_times": {"relaxation_and_ground_state": ["r²SCAN single point, 11 runs (9 atoms): from 15 s (640 k-points, light settings) to 2.1 min (640 k-points, spin-polarised, light settings) on 4 vCPUs (AMD EPYC), summing to 9.1 min.", "r²SCAN single point, 21 runs (spin-polarised): from 14 s to 3.4 min (both of those: 18 atoms, 320 k-points, light settings) on 16 vCPUs (AMD EPYC), summing to 18 min.", "r²SCAN relaxation, 6 runs (spin-polarised): from 30 s (9 atoms, 576 k-points, 3 steps) to 3.4 min (18 atoms, 240 k-points, 9 steps) on 16 vCPUs (AMD EPYC), summing to 9.4 min.", "r²SCAN single point with band energies (18 atoms, 560 k-points, bands at 251 k-points, spin-polarised): 1.7 min on 16 vCPUs (AMD EPYC).", "r²SCAN single point with density of states (18 atoms, 180 k-points, 1,440-point k-mesh for the density of states, spin-polarised): 48 s on 16 vCPUs (AMD EPYC).", "r²SCAN+SOC single point with density of states (18 atoms, 180 k-points, 1,440-point k-mesh for the density of states): 8.6 min on 16 vCPUs (AMD EPYC).", "Together these used 11 vCPU-hours."]}}